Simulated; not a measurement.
{"formula": "Ti5CrGa2", "space_group": "P-4m2", "property": "orbital make-up of the electronic states", "method": {"name": "r²SCAN, with Löwdin's projections of the states", "program": "our DFT code", "known_error": "In our tests on 61 crystals, our DFT code and VASP agreed within 0.05 eV on a centre and 1 point on a share nine times in ten, but another choice of orbitals often changes a share by 10 to 60% of itself, and typically moves a centre by 0.1 eV, or by 0.3 for an early metal's d and 0.7 for a metal's p."}, "notes": ["Our DFT code projects the states on free atoms' orbitals, made orthogonal by Löwdin's method, and our own script averages over energy, so counts and shares are approximate.", "A shell's centre is the mean energy of the middle 80% of its filled states, over all its element's atoms, and its marks are the means around their 10% and 90% points. Its count includes its share of the bonds, so a formally empty shell has one too.", "Energies are from the Fermi level, and states are counted down to −17 eV. A shell may have gaps between its marks, so its centre is a mean and needn't be a level. Weight in a distant band can pull a mark far out, and the centre too.", "Densities of states are of both spins, and are converged to about 5%, except beside narrow peaks and in dips. Those at the Fermi level are averaged over about 0.1 eV, so beside a steep edge they take in its tail.", "The rest of the states lies in shells that aren't named, such as most elements' outer s, or in no orbital, as between the atoms. Most metals' empty p shells aren't projected on, so their neighbours' counts and shares take in part of that weight.", "The remaining notes are on the crystal's structure and ground state.", "r²SCAN puts the magnetic metals Cr, Fe and Co too low in energy beside many of their compounds, so one that has been made can seem unstable, most of all where that element is among its competing phases.", "r²SCAN can give a metal moments that are too large, or that the real one lacks, and can choose the wrong order."], "caution": "The crystal's structure or ground state is in some doubt; see the notes after the results.", "structure": {"cell": {"a": 5.014, "c": 5.047}, "sites": [["Ti", "1a", 0, 0, 0], ["Ti", "4k", 0.2485, 0.5, 0.2554], ["Cr", "1d", 0, 0, 0.5], ["Ga", "2g", 0, 0.5, 0.7502]], "relaxed_in": "r²SCAN", "starting_structure": "a calculated one from the Open Quantum Materials Database"}, "values": {"filled_shells": {"Ti 3d": {"electrons_per_atom": 2.9, "centre_eV": -1.39, "lower_mark_eV": -3.5, "upper_mark_eV": -0.3}, "Cr 3d": {"electrons_per_atom": 5.0, "centre_eV": -1.86, "lower_mark_eV": -3.1, "upper_mark_eV": -0.7}, "Ga 4s": {"electrons_per_atom": 1.2, "centre_eV": -7.04, "lower_mark_eV": -8.0, "upper_mark_eV": -4.3}, "Ga 4p": {"electrons_per_atom": 2.8, "centre_eV": -2.57, "lower_mark_eV": -4.3, "upper_mark_eV": -0.9}}, "states_at_the_fermi_level_per_eV_per_atom": 0.89, "mean_states_per_eV_per_atom_in_ranges_from_the_fermi_level": {"−1.5 to 0 eV": 1.0, "−0.3 to 0 eV": 0.88, "0 to 0.3 eV": 0.95, "0 to 1.5 eV": 0.93}, "shares_at_the_fermi_level_percent": {"Ti 3d": 78, "Cr 3d": 8, "Ga 4p": 6, "Ga 4s": 1, "the rest": 8}, "states_at_the_fermi_level_per_eV_per_atom_of_its_element": {"Ti 3d": 1.11, "Cr 3d": 0.59, "Ga 4s": 0.019, "Ga 4p": 0.21}}, "ground_state": {"method": "r²SCAN", "program": "our DFT code", "energy_above_hull_meV_per_atom": 63, "magnetic_order": "antiferromagnetic"}, "notes_on_the_results": {"notes": ["Within 1.5 eV of the Fermi level the density of states, per eV and atom and averaged over about 0.1 eV, is highest (1.41) at the lower end of that range. Within 1.5 eV of the Fermi level it is lowest (0.65) at +1.05 eV.", "The remaining notes are on the crystal's structure and ground state.", "In its magnetic order, a distortion strains the crystal by up to 1.0%, which is averaged out in the structure that is given."]}, "run_times": {"this_property": ["Our DFT code, r²SCAN single point with density of states (16 atoms, 196 k-points, 1,183-point k-mesh for the density of states, spin-polarised): 5.0 min on 16 vCPUs (Intel Xeon)."]}}